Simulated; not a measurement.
{"formula": "Mg3P2", "space_group": "P-3m1", "property": "band gap", "method": {"name": "HSE06, without phonons or spin–orbit coupling, but for the values that name the coupling", "program": "dft", "known_error": "In our tests on 150 semiconductors to which it gave 1 to 4 eV, HSE06 missed the measured gap by 0.3 eV on average, and was up to about 1 eV too narrow in ionic ones."}, "caution": "The crystal's structure or ground state is in some doubt; see the notes after the results.", "values": {"band_gap_eV": 1.86, "gap_type": "indirect", "valence_top_at": "Γ", "conduction_bottom_at": "K", "least_direct_gap_eV": 2.61, "least_direct_gap_at": "Γ", "band_gap_with_spin_orbit_eV": 1.86}, "measured": ["Measured on Mg3P2 (Ia-3): band gap 1.6 eV (approximate value)."], "structure": {"cell": {"a": 4.143, "c": 6.539}, "sites": [["Mg", "1a", 0, 0, 0], ["Mg", "2d", "1/3", "2/3", 0.3554], ["P", "2d", "1/3", "2/3", 0.7645]], "relaxed_in": "r²SCAN", "starting_structure": "a calculated one from the Open Quantum Materials Database"}, "ground_state": {"method": "r²SCAN", "program": "dft", "energy_above_hull_meV_per_atom": 38, "band_gap_eV": 1.64, "magnetic_order": "none"}, "notes_on_the_results": {"notes": ["Spin–orbit coupling doesn't change the gap in r²SCAN on this structure, and so is taken not to change HSE06's.", "The remaining notes are on the crystal's structure and ground state.", "The crystal lies 38 meV per atom above another structure of this formula, a measured one (COD 1011360) in space group Ia-3."]}, "run_times": {"this_property": ["HSE06 single point with band energies (5 atoms, 144 k-points, bands at 1 k-point): 9 s on 16 vCPUs (Intel Xeon).", "r²SCAN+SOC single point with band energies (5 atoms, 144 k-points, with a search for the band edges over many further k-points): 10 s on 16 vCPUs (AMD EPYC).", "Together these used 5.1 vCPU-minutes.", "Of these, the runs added for a study of the band edges with spin–orbit coupling (methods run: r²SCAN+SOC) used 2.7 vCPU-minutes.", "A calculation may also rest on runs that weren't added for it."]}}